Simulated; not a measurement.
{"formula": "Ca2FeSbO6", "space_group": "P2_1/c", "property": "electric field gradients and quadrupole couplings", "method": {"name": "r²SCAN+U (U = 2.5 eV on Fe)", "program": "dft", "known_error": "In our tests on 74 crystals, none a known magnet or with a U, 83 quadrupole couplings lay typically 10% from the measured ones, but small ones can be far off, and in four salts with nearly degenerate d orbitals Fe's Mössbauer splittings were mostly 1.6 to 3 times too large."}, "notes": ["The gradients are for atoms at rest. Vzz is the tensor's principal value of largest size. A coupling is the size of eQVzz/h, for the isotope's tabulated quadrupole moment Q (Stone, IAEA, INDC(NDS)-0833, 2021). A site's number counts its element's sites in the structure's order.", "Spin–orbit coupling is left out, which can move the gradients at and beside Sb. In our tests it moved some heavy elements' by next to nothing, and Bi's in Bi₂Se₃ by over half.", "The gradients are those of the magnetic state, whose order, uneven filling of the orbitals or slight distortion can give a site a gradient or an asymmetry that the structure's symmetry forbids. Where it makes a site's atoms differ, the largest is given. An NQR line leaves out the hyperfine field of that order, which would split it.", "The remaining notes are on the crystal's structure and ground state.", "In our tests on oxides, the gap in r²SCAN with a U missed measured ones by 0.5 eV on average, and was about as often too wide as too narrow.", "r²SCAN+U can choose the wrong magnetic order, or give one to a crystal that really has none."], "structure": {"cell": {"a": 5.429, "b": 5.559, "c": 9.442, "beta": 124.93}, "sites": [["Ca", "4e", 0.2373, 0.0496, 0.7494], ["Fe", "2a", 0, 0, 0], ["Sb", "2d", 0.5, 0, 0.5], ["O", "4e", 0.1593, 0.2024, 0.4534], ["O", "4e", 0.2522, 0.7082, 0.4518], ["O", "4e", 0.3433, 0.0284, 0.2525]], "relaxed_in": "r²SCAN+U (U = 2.5 eV on Fe)", "starting_structure": "a calculated one from the Materials Project"}, "values": {"sites": {"Ca": {"Vzz_1e21_V_per_m2": -2.4, "asymmetry": 0.17, "isotope": "43Ca", "quadrupole_coupling_size_MHz": 2.37, "highest_NQR_line_MHz": 0.505}, "Fe": {"Vzz_1e21_V_per_m2": -0.7, "asymmetry": 0.21}, "Sb": {"Vzz_1e21_V_per_m2": -1.36, "asymmetry": 0.66, "isotope": "121Sb", "quadrupole_coupling_size_MHz": 17.8, "highest_NQR_line_MHz": 4.98}, "O1": {"Vzz_1e21_V_per_m2": 9.15, "asymmetry": 0.07, "isotope": "17O", "quadrupole_coupling_size_MHz": 5.66, "highest_NQR_line_MHz": 1.7}, "O2": {"Vzz_1e21_V_per_m2": 9.2, "asymmetry": 0.07, "isotope": "17O", "quadrupole_coupling_size_MHz": 5.7, "highest_NQR_line_MHz": 1.71}, "O3": {"Vzz_1e21_V_per_m2": 9.13, "asymmetry": 0.09, "isotope": "17O", "quadrupole_coupling_size_MHz": 5.65, "highest_NQR_line_MHz": 1.69}}}, "ground_state": {"method": "r²SCAN+U", "program": "dft", "energy_above_hull_meV_per_atom": 0, "magnetic_order": "antiferromagnetic"}, "notes_on_the_results": {"notes": ["By Löwdin's projections, Sb's p orbital along the axis of Vzz holds 0.61 electrons, and the two across it 0.60 each on average. These counts move charge from anions to cations, so they compare only between sites with like neighbours, and to about 0.03 electron. In our tests an imbalance of under 0.2 electron followed the gradient poorly."]}, "run_times": {"this_property": ["r²SCAN+U single point with electric field gradients (40 atoms, 96 k-points, spin-polarised): 57 s on 16 vCPUs (AMD EPYC).", "r²SCAN+U single point (40 atoms, 96 k-points, spin-polarised): 81 s on 16 vCPUs (AMD EPYC).", "Together these used 37 vCPU-minutes."]}}